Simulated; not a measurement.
{"formula": "YMg2Au4Al", "space_group": "R-3m", "property": "optical response and colour of a metal", "method": {"name": "r²SCAN", "program": "dft", "known_error": "In our tests on 21 metals, its reflectance near 633 nm missed the measured one by 4 percentage points in the median, but by 19 to 28 in copper, TiN and AuAl₂, and in an earlier test by 38 in VN."}, "notes": ["The spectrum is that of independent particles, without local fields or spin–orbit coupling. The free electrons' damping isn't calculated, but taken as 0.1 eV. The transitions between bands are smeared by 0.1 eV, and their lifetimes, which would smooth peaks and dips, are left out.", "A reflectance is a flat surface's at normal incidence, and the colour is that of its mirror reflection in daylight. They and ε are means over polarisations. The film is free-standing and has that mean ε, and the sunlight is AM1.5G. The sphere is far smaller than the wavelength, and a value for a range is a mean over photon energy. The dip is the lowest clear local minimum from 390 to 750 nm, and its place is only rough.", "r²SCAN puts the filled d bands of Au too high, so any transitions from them begin too low, in a true metal by some tenths of an eV.", "The lowest plasmon is taken as the first energy at which ε₁ rises through zero with an ε₂ under 2, or under 5 if that zero is sharp. The strongest peak of energy loss can lie far higher. Over 8 eV ε₁ often grazes zero, so the plasmon can be many eV wide, and another zero could have counted. Its energy hasn't been tested against measurement."], "values": {"unscreened_plasma_energy_of_free_electrons_eV": 5.73, "least_unscreened_plasma_energy_over_polarisations_eV": 5.61, "polarisation_of_plasmon_and_onset": "none, as they are those of the mean ε", "lowest_plasmon_eV": 11.95, "interband_onset_eV": null, "reflectance_percent": {"450 nm": 67, "550 nm": 66, "633 nm": 67, "650 nm": 68}, "permittivity_at_633_nm": {"ε1": -13, "ε2": 19}, "dip_in_reflectance": {"wavelength_nm": 510, "reflectance_percent": 64}, "interband_ε2": {"0.5 eV": 90, "0.75 eV": 46, "1 eV": 36, "1.25 eV": 35, "1.5 eV": 25, "2 eV": 18, "3 eV": 9.6, "5 eV": 5.1}, "plasmonic_quality_−ε1/ε2_at_633_nm": 0.66, "colour_CIELAB": {"L*": 85, "a*": 2, "b*": -1, "C*": 2}, "sunlight_absorbed_by_an_opaque_piece_percent": 28, "daylight_through_a_10_nm_film_percent": 24, "width_of_hyperbolic_range_eV": 0.0, "absorption_of_a_small_sphere_in_water_um2_per_um3": {"400 to 700 nm": 14, "700 to 1350 nm": 3.9}, "mean_interband_ε2_from_800_to_2500_nm": 43}, "structure": {"cell": {"a": 4.533, "c": 25.45}, "sites": [["Y", "3a", 0, 0, 0], ["Mg", "6c", 0, 0, 0.2422], ["Au", "6c", 0, 0, 0.1308], ["Au", "6c", 0, 0, 0.3945], ["Al", "3b", 0, 0, 0.5]], "relaxed_in": "r²SCAN", "starting_structure": "a calculated one from the Alexandria database"}, "ground_state": {"method": "r²SCAN", "program": "dft", "energy_above_hull_meV_per_atom": 75, "magnetic_order": "none"}, "notes_on_the_results": {"notes": ["The free electrons' plasma energy is 5.73 eV (5.8 across c and 5.6 along c). With the transitions between bands, the lowest plasmon lies at 11.95 eV, where the mean ε₁ rises through zero and ε₂, with the free electrons' part, is 1.4.", "Up to 8 eV, the mean ε₂ of the transitions between bands has a local peak of 6.0 at 5.6 eV. It is already over 1 at 0.3 eV, the lowest energy that is looked at, so no onset is given. A clear window, in which it stays under 1 just above the plasmon, is looked for only where the plasmon lies under 5 eV.", "At 633 nm, depending on the polarisation, it reflects 64% across c and 74% along c, a contrast of 9 points by the unrounded values.", "Between 0.5 and 5 eV, a small sphere of it in water absorbs with its most prominent peak at 4.36 eV, where its cross-section for each volume is 102 μm² per μm³ and ε is −2.7 + 3.8i for the polarisation that absorbs most. The sphere's plasmon needs ε₁ near −3.5 and a small ε₂.", "From 4.46 eV to 4.91 eV, ε₁ is negative for one polarisation and positive for another. But to count as hyperbolic it has to be larger in size than ε₂ in both, and no such range is 0.05 eV wide. Within that stretch it comes nearest at 4.76 eV, where ε is −0.73 + 3.7i across c and 0.45 + 5.4i along c."]}, "run_times": {"this_property": ["r²SCAN single point with independent-particle optics (8 atoms, 400 k-points, 106 bands, k·p interpolation between the k-points): 53 s on 4 vCPUs (AMD EPYC)."]}}